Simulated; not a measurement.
{"material": "amorphous Si₀.₉Pr₀.₁O₁.₉₅ on GaN", "family": "amorphous insulators on GaN and silicon carbide", "design": {"channel": "GaN", "host": "Si", "guest": "Pr", "share": 0.1, "nitrogen": 0}, "what": "one periodic stack of amorphous Si₀.₉Pr₀.₁O₁.₉₅ and GaN(0001), with two interfaces", "formula": "Ga120Pr4H18N120O87Si36", "method": "Quenched from the melt with the learned potential PET-MAD, and partly relaxed in r²SCAN (our DFT code) with the channel's inner planes held. The barriers use this stack's line-up, HSE06 edges for the channel, and dielectric-dependent PBE0 edges for the vibrating glass. The channel is two mirrored halves, whose backs are capped with hydrogen and face each other across a gap.", "check_against_measurements": {"summary": "Barriers for holes were compared with 18 photoemission values from three groups, mostly of simple oxides on GaN. A change of insulator within one group's values was 0.63 eV off, against 1.03 eV for predicting no change, but among the metal oxides alone it was hardly better than predicting no change. Barriers for electrons failed the same check (1.6 eV off, no better than no change), and oxynitrides, the interface's own dipole and the other properties are unchecked.", "properties": {"barrier for holes": {"bar": "missed, with an error in a change of 0.63 eV, where 0.5 was allowed and predicting no change gives 1.03", "least_change_taken_as_resolved": "0.65 eV"}}, "failed": {"barrier for electrons": "an error in a change of 1.63 eV, against a bar of 0.50 and 1.60 for predicting no change"}}, "known_limit": "Against 12 measured cases on GaN and SiC, ten of this method's conduction edges were within about 0.8 eV, as often high as low. MgO's was about 3 eV too low, and that of an oxide of Al and Ti 1.5 eV too high. So a change in the barrier for electrons between insulators was no better than predicting none. Where our DFT code holds a lanthanide's 4f shell in the core, it uses pslibrary's PAW files with an added f projector. That projector was set by agreement with VASP, so a repeat in VASP isn't wholly independent.", "caveats": ["The learned potential treated Pr as La. DFT has Pr with its 4f shell in the core, so the edges leave out any 4f levels.", "By our own rule, a cell is partly crystallised if its cations' strongest Bragg peak is over half a perfect crystal's. Glassy ones have 0.15 to 0.4 of it, and some lie between.", "The hybrid's gaps of these glasses can miss those of real films by about 2 eV either way. Silica's is 9.9 eV against a measured 8.9 (Afanas'ev and Stesmans, 2000), and MgO's barriers on GaN are 2.3 eV for holes and 0.1 for electrons, against a measured 1.2 and 2.8 (Supardan and colleagues, 2019)."], "against_photoemission": "This very pair wasn't compared. In the check's SiO₂ on GaN, the barrier for holes is within 0.1 eV of the median of 2 series of measurements (whose values span 1.2 eV). This design may miss by another amount.", "quench_ps": 13.8, "partly_crystallised": false, "strongest_bragg_peak_of_the_cations": 0.201, "barriers_ev": {"electrons": 3.398, "holes": 2.319}, "r2scan_gap_at_one_k_point_ev": 1.682, "largest_force_left_ev_angstrom": 0.032, "structure_from_learned_potential": {"lattice_angstrom": [[9.567, 5.524, 0.0], [-9.567, 5.524, 0.0], [0.0, 0.0, 47.205]], "sites_fractional": [["Ga", 0.0045, 0.5031, 0.5935], ["Ga", 0.1701, 0.8356, 0.5951], ["Ga", 0.0014, 0.0122, 0.5927], ["Ga", 0.1713, 0.3397, 0.5929], ["Ga", 0.334, 0.6704, 0.5935], ["Ga", 0.3217, 0.1581, 0.5949], ["Ga", 0.5028, 0.5063, 0.5967], ["Ga", 0.6629, 0.8316, 0.5908], ["Ga", 0.4995, 0.9974, 0.5943], ["Ga", 0.6773, 0.3313, 0.5956], ["Ga", 0.837, 0.6675, 0.5951], ["Ga", 0.845, 0.1562, 0.5916], ["N", 0.166, 0.6676, 0.5798], ["N", 0.3346, 0.0023, 0.5801], ["N", 0.1688, 0.1735, 0.5786], ["N", 0.34, 0.505, 0.5812], ["N", 0.4988, 0.8343, 0.5786], ["N", 0.5018, 0.3317, 0.5866], ["N", 0.6692, 0.6634, 0.5811], ["N", 0.8283, 0.9892, 0.5767], ["N", 0.6742, 0.1639, 0.5827], ["N", 0.8343, 0.501, 0.5809], ["N", 0.0018, 0.8391, 0.5832], ["N", 0.0002, 0.3338, 0.58], ["Ga", 0.1669, 0.6671, 0.5391], ["Ga", 0.3331, 0.9999, 0.5394], ["Ga", 0.167, 0.1675, 0.5385], ["Ga", 0.3346, 0.5012, 0.5396], ["Ga", 0.4994, 0.8336, 0.5385], ["Ga", 0.4998, 0.3331, 0.5408], ["Ga", 0.6672, 0.6659, 0.5395], ["Ga", 0.8327, 0.9986, 0.5371], ["Ga", 0.6672, 0.1655, 0.5399], ["Ga", 0.8338, 0.5004, 0.5395], ["Ga", 0.0006, 0.8342, 0.5402], ["Ga", 0.0003, 0.3338, 0.539], ["N", 0.0, 0.5, 0.5258], ["N", 0.1667, 0.8333, 0.5258], ["N", 0.0, 0.0, 0.5258], ["N", 0.1667, 0.3333, 0.5258], ["N", 0.3333, 0.6667, 0.5258], ["N", 0.3333, 0.1667, 0.5258], ["N", 0.5, 0.5, 0.5258], ["N", 0.6667, 0.8333, 0.5258], ["N", 0.5, 0.0, 0.5258], ["N", 0.6667, 0.3333, 0.5258], ["N", 0.8333, 0.6667, 0.5258], ["N", 0.8333, 0.1667, 0.5258], ["Ga", 0.0, 0.5, 0.4843], ["Ga", 0.1667, 0.8333, 0.4843], ["Ga", 0.0, 0.0, 0.4843], ["Ga", 0.1667, 0.3333, 0.4843], ["Ga", 0.3333, 0.6667, 0.4843], ["Ga", 0.3333, 0.1667, 0.4843], ["Ga", 0.5, 0.5, 0.4843], ["Ga", 0.6667, 0.8333, 0.4843], ["Ga", 0.5, 0.0, 0.4843], ["Ga", 0.6667, 0.3333, 0.4843], ["Ga", 0.8333, 0.6667, 0.4843], ["Ga", 0.8333, 0.1667, 0.4843], ["N", 0.1667, 0.6667, 0.4708], ["N", 0.3333, 1.0, 0.4708], ["N", 0.1667, 0.1667, 0.4708], ["N", 0.3333, 0.5, 0.4708], ["N", 0.5, 0.8333, 0.4708], ["N", 0.5, 0.3333, 0.4708], ["N", 0.6667, 0.6667, 0.4708], ["N", 0.8333, 1.0, 0.4708], ["N", 0.6667, 0.1667, 0.4708], ["N", 0.8333, 0.5, 0.4708], ["N", 0.0, 0.8333, 0.4708], ["N", 1.0, 0.3333, 0.4708], ["Ga", 0.1667, 0.6667, 0.4293], ["Ga", 0.3333, 1.0, 0.4293], ["Ga", 0.1667, 0.1667, 0.4293], ["Ga", 0.3333, 0.5, 0.4293], ["Ga", 0.5, 0.8333, 0.4293], ["Ga", 0.5, 0.3333, 0.4293], ["Ga", 0.6667, 0.6667, 0.4293], ["Ga", 0.8333, 1.0, 0.4293], ["Ga", 0.6667, 0.1667, 0.4293], ["Ga", 0.8333, 0.5, 0.4293], ["Ga", 0.0, 0.8333, 0.4293], ["Ga", 1.0, 0.3333, 0.4293], ["N", 0.0, 0.5, 0.4158], ["N", 0.1667, 0.8333, 0.4158], ["N", 0.0, 0.0, 0.4158], ["N", 0.1667, 0.3333, 0.4158], ["N", 0.3333, 0.6667, 0.4158], ["N", 0.3333, 0.1667, 0.4158], ["N", 0.5, 0.5, 0.4158], ["N", 0.6667, 0.8333, 0.4158], ["N", 0.5, 0.0, 0.4158], ["N", 0.6667, 0.3333, 0.4158], ["N", 0.8333, 0.6667, 0.4158], ["N", 0.8333, 0.1667, 0.4158], ["Ga", 0.0, 0.5, 0.3743], ["Ga", 0.1667, 0.8333, 0.3743], ["Ga", 0.0, 0.0, 0.3743], ["Ga", 0.1667, 0.3333, 0.3743], ["Ga", 0.3333, 0.6667, 0.3743], ["Ga", 0.3333, 0.1667, 0.3743], ["Ga", 0.5, 0.5, 0.3743], ["Ga", 0.6667, 0.8333, 0.3743], ["Ga", 0.5, 0.0, 0.3743], ["Ga", 0.6667, 0.3333, 0.3743], ["Ga", 0.8333, 0.6667, 0.3743], ["Ga", 0.8333, 0.1667, 0.3743], ["N", 0.1667, 0.6667, 0.3607], ["N", 0.3333, 1.0, 0.3607], ["N", 0.1667, 0.1667, 0.3607], ["N", 0.3333, 0.5, 0.3607], ["N", 0.5, 0.8333, 0.3607], ["N", 0.5, 0.3333, 0.3607], ["N", 0.6667, 0.6667, 0.3607], ["N", 0.8333, 1.0, 0.3607], ["N", 0.6667, 0.1667, 0.3607], ["N", 0.8333, 0.5, 0.3607], ["N", 0.0, 0.8333, 0.3607], ["N", 1.0, 0.3333, 0.3607], ["H", 0.3333, 1.0, 0.3391], ["H", 0.1667, 0.1667, 0.3391], ["H", 0.3333, 0.5, 0.3391], ["H", 0.5, 0.8333, 0.3391], ["H", 0.6667, 0.6667, 0.3391], ["H", 0.6667, 0.1667, 0.3391], ["H", 0.8333, 0.5, 0.3391], ["H", 0.0, 0.8333, 0.3391], ["H", 1.0, 0.3333, 0.3391], ["Ga", 0.0035, 0.5003, 0.0049], ["Ga", 0.1621, 0.8212, 0.9967], ["Ga", 0.9983, 0.9986, 0.9995], ["Ga", 0.1729, 0.3336, 0.9986], ["Ga", 0.3157, 0.6562, 0.9935], ["Ga", 0.338, 0.1689, 0.9985], ["Ga", 0.4985, 0.497, 0.0012], ["Ga", 0.6677, 0.8305, 0.0059], ["Ga", 0.4946, 0.9966, 0.0], ["Ga", 0.6742, 0.3403, 0.9965], ["Ga", 0.842, 0.66, 0.9998], ["Ga", 0.8316, 0.1639, 0.0005], ["N", 0.167, 0.6649, 0.0144], ["N", 0.3284, 0.9972, 0.0121], ["N", 0.1684, 0.163, 0.0132], ["N", 0.33, 0.5027, 0.0137], ["N", 0.4953, 0.8262, 0.0105], ["N", 0.505, 0.3313, 0.0136], ["N", 0.6692, 0.6662, 0.0141], ["N", 0.8324, 0.0012, 0.0146], ["N", 0.6642, 0.1633, 0.0128], ["N", 0.8373, 0.4936, 0.0155], ["N", 0.0017, 0.8353, 0.0135], ["N", 0.9995, 0.3293, 0.0123], ["Ga", 0.1683, 0.668, 0.0552], ["Ga", 0.3316, 0.9999, 0.054], ["Ga", 0.1676, 0.1662, 0.0544], ["Ga", 0.3323, 0.501, 0.0543], ["Ga", 0.497, 0.8314, 0.0543], ["Ga", 0.501, 0.3324, 0.0545], ["Ga", 0.667, 0.665, 0.0555], ["Ga", 0.8348, 0.0013, 0.056], ["Ga", 0.6661, 0.167, 0.0543], ["Ga", 0.8326, 0.4986, 0.0558], ["Ga", 0.001, 0.8338, 0.0544], ["Ga", 0.0006, 0.3324, 0.055], ["N", 0.0, 0.5, 0.0686], ["N", 0.1667, 0.8333, 0.0686], ["N", 0.0, 0.0, 0.0686], ["N", 0.1667, 0.3333, 0.0686], ["N", 0.3333, 0.6667, 0.0686], ["N", 0.3333, 0.1667, 0.0686], ["N", 0.5, 0.5, 0.0686], ["N", 0.6667, 0.8333, 0.0686], ["N", 0.5, 0.0, 0.0686], ["N", 0.6667, 0.3333, 0.0686], ["N", 0.8333, 0.6667, 0.0686], ["N", 0.8333, 0.1667, 0.0686], ["Ga", 0.0, 0.5, 0.11], ["Ga", 0.1667, 0.8333, 0.11], ["Ga", 0.0, 0.0, 0.11], ["Ga", 0.1667, 0.3333, 0.11], ["Ga", 0.3333, 0.6667, 0.11], ["Ga", 0.3333, 0.1667, 0.11], ["Ga", 0.5, 0.5, 0.11], ["Ga", 0.6667, 0.8333, 0.11], ["Ga", 0.5, 0.0, 0.11], ["Ga", 0.6667, 0.3333, 0.11], ["Ga", 0.8333, 0.6667, 0.11], ["Ga", 0.8333, 0.1667, 0.11], ["N", 0.1667, 0.6667, 0.1236], ["N", 0.3333, 1.0, 0.1236], ["N", 0.1667, 0.1667, 0.1236], ["N", 0.3333, 0.5, 0.1236], ["N", 0.5, 0.8333, 0.1236], ["N", 0.5, 0.3333, 0.1236], ["N", 0.6667, 0.6667, 0.1236], ["N", 0.8333, 1.0, 0.1236], ["N", 0.6667, 0.1667, 0.1236], ["N", 0.8333, 0.5, 0.1236], ["N", 0.0, 0.8333, 0.1236], ["N", 1.0, 0.3333, 0.1236], ["Ga", 0.1667, 0.6667, 0.1651], ["Ga", 0.3333, 1.0, 0.1651], ["Ga", 0.1667, 0.1667, 0.1651], ["Ga", 0.3333, 0.5, 0.1651], ["Ga", 0.5, 0.8333, 0.1651], ["Ga", 0.5, 0.3333, 0.1651], ["Ga", 0.6667, 0.6667, 0.1651], ["Ga", 0.8333, 1.0, 0.1651], ["Ga", 0.6667, 0.1667, 0.1651], ["Ga", 0.8333, 0.5, 0.1651], ["Ga", 0.0, 0.8333, 0.1651], ["Ga", 1.0, 0.3333, 0.1651], ["N", 0.0, 0.5, 0.1786], ["N", 0.1667, 0.8333, 0.1786], ["N", 0.0, 0.0, 0.1786], ["N", 0.1667, 0.3333, 0.1786], ["N", 0.3333, 0.6667, 0.1786], ["N", 0.3333, 0.1667, 0.1786], ["N", 0.5, 0.5, 0.1786], ["N", 0.6667, 0.8333, 0.1786], ["N", 0.5, 0.0, 0.1786], ["N", 0.6667, 0.3333, 0.1786], ["N", 0.8333, 0.6667, 0.1786], ["N", 0.8333, 0.1667, 0.1786], ["Ga", 0.0, 0.5, 0.2201], ["Ga", 0.1667, 0.8333, 0.2201], ["Ga", 0.0, 0.0, 0.2201], ["Ga", 0.1667, 0.3333, 0.2201], ["Ga", 0.3333, 0.6667, 0.2201], ["Ga", 0.3333, 0.1667, 0.2201], ["Ga", 0.5, 0.5, 0.2201], ["Ga", 0.6667, 0.8333, 0.2201], ["Ga", 0.5, 0.0, 0.2201], ["Ga", 0.6667, 0.3333, 0.2201], ["Ga", 0.8333, 0.6667, 0.2201], ["Ga", 0.8333, 0.1667, 0.2201], ["N", 0.1667, 0.6667, 0.2336], ["N", 0.3333, 1.0, 0.2336], ["N", 0.1667, 0.1667, 0.2336], ["N", 0.3333, 0.5, 0.2336], ["N", 0.5, 0.8333, 0.2336], ["N", 0.5, 0.3333, 0.2336], ["N", 0.6667, 0.6667, 0.2336], ["N", 0.8333, 1.0, 0.2336], ["N", 0.6667, 0.1667, 0.2336], ["N", 0.8333, 0.5, 0.2336], ["N", 0.0, 0.8333, 0.2336], ["N", 1.0, 0.3333, 0.2336], ["H", 0.3333, 1.0, 0.2552], ["H", 0.1667, 0.1667, 0.2552], ["H", 0.3333, 0.5, 0.2552], ["H", 0.5, 0.8333, 0.2552], ["H", 0.6667, 0.6667, 0.2552], ["H", 0.6667, 0.1667, 0.2552], ["H", 0.8333, 0.5, 0.2552], ["H", 0.0, 0.8333, 0.2552], ["H", 1.0, 0.3333, 0.2552], ["Si", 0.4046, 0.3356, 0.9439], ["Si", 0.1897, 0.2707, 0.8299], ["O", 0.5648, 0.45, 0.7797], ["O", 0.7428, 0.2355, 0.723], ["O", 0.1647, 0.8353, 0.8719], ["O", 0.4262, 0.8085, 0.781], ["O", 0.2997, 0.1078, 0.8462], ["O", 0.619, 0.0218, 0.8113], ["O", 0.749, 0.916, 0.9195], ["O", 0.3717, 0.9557, 0.8183], ["Si", 0.6899, 0.1585, 0.9449], ["Si", 0.8741, 0.0182, 0.9402], ["O", 0.674, 0.1418, 0.9111], ["Si", 0.1213, 0.2662, 0.9314], ["O", 0.0261, 0.3943, 0.7209], ["O", 0.2489, 0.5682, 0.7529], ["Si", 0.6082, 0.7655, 0.9233], ["O", 0.6456, 0.6861, 0.9482], ["O", 0.7263, 0.3395, 0.6357], ["O", 0.0015, 0.1154, 0.9193], ["O", 0.0929, 0.1524, 0.6697], ["Pr", 0.0995, 0.767, 0.8266], ["O", 0.0818, 0.8475, 0.9239], ["O", 0.1288, 0.8732, 0.782], ["O", 0.9781, 0.7972, 0.7351], ["O", 0.2652, 0.0509, 0.6814], ["O", 0.1915, 0.3121, 0.7405], ["Si", 0.4705, 0.8313, 0.6945], ["O", 0.7571, 0.3544, 0.8758], ["O", 0.9962, 0.6908, 0.9701], ["O", 0.076, 0.3748, 0.9202], ["Si", 0.8625, 0.648, 0.725], ["O", 0.9999, 0.4967, 0.6322], ["O", 0.166, 0.0522, 0.7365], ["O", 0.7515, 0.705, 0.7869], ["O", 0.3429, 0.8326, 0.6781], ["O", 0.3471, 0.917, 0.9148], ["Si", 0.4102, 0.8846, 0.9421], ["O", 0.7263, 0.7306, 0.6705], ["O", 0.2813, 0.3123, 0.9212], ["O", 0.5334, 0.1178, 0.8614], ["Si", 0.1524, 0.0497, 0.6594], ["O", 0.8061, 0.113, 0.9571], ["O", 0.0626, 0.5571, 0.8108], ["O", 0.9154, 0.8641, 0.8242], ["O", 0.9485, 0.1037, 0.6213], ["Si", 0.2107, 0.9184, 0.901], ["O", 0.8589, 0.0583, 0.8128], ["O", 0.2204, 0.0951, 0.6286], ["Si", 0.0104, 0.397, 0.8079], ["O", 0.5038, 0.7244, 0.6776], ["O", 0.1158, 0.3637, 0.8269], ["O", 0.3469, 0.701, 0.6312], ["Si", 0.878, 0.7484, 0.6627], ["O", 0.2147, 0.5534, 0.9607], ["O", 0.1068, 0.2452, 0.965], ["O", 0.447, 0.0641, 0.725], ["O", 0.6569, 0.8369, 0.6291], ["Si", 0.4425, 0.3212, 0.797], ["Si", 0.8796, 0.3876, 0.7161], ["Pr", 0.3928, 0.5838, 0.8646], ["O", 0.7039, 0.6056, 0.7344], ["O", 0.1164, 0.1269, 0.8125], ["Pr", 0.6457, 0.4529, 0.6674], ["O", 0.9602, 0.974, 0.7714], ["O", 0.5092, 0.2392, 0.8131], ["O", 0.3737, 0.193, 0.9596], ["Si", 0.961, 0.0027, 0.8051], ["O", 0.8257, 0.6209, 0.9244], ["O", 0.8518, 0.4129, 0.6826], ["Si", 0.2629, 0.2177, 0.7429], ["O", 0.0101, 0.8973, 0.6589], ["O", 0.875, 0.6525, 0.6898], ["O", 0.9125, 0.9412, 0.9642], ["O", 0.5607, 0.4221, 0.9271], ["O", 0.5366, 0.0322, 0.9577], ["O", 0.4675, 0.979, 0.6321], ["Si", 0.4663, 0.8798, 0.8126], ["Si", 0.6316, 0.6024, 0.7656], ["O", 0.4361, 0.7834, 0.7266], ["O", 0.4574, 0.3443, 0.8738], ["Si", 0.6811, 0.5613, 0.9435], ["Si", 0.6863, 0.1903, 0.8777], ["Si", 0.8805, 0.3763, 0.6504], ["O", 0.5127, 0.6415, 0.7591], ["O", 0.1681, 0.3511, 0.6315], ["Si", 0.3094, 0.2026, 0.8743], ["O", 0.3376, 0.226, 0.7721], ["O", 0.4297, 0.7624, 0.8355], ["Si", 0.0375, 0.2207, 0.6461], ["O", 0.2809, 0.6068, 0.9023], ["O", 0.4907, 0.7994, 0.9358], ["Si", 0.0638, 0.9219, 0.7583], ["O", 0.4175, 0.4511, 0.966], ["O", 0.3778, 0.2682, 0.7163], ["O", 0.9127, 0.2505, 0.6563], ["O", 0.7059, 0.5207, 0.9743], ["Si", 0.7749, 0.7028, 0.8217], ["O", 0.5324, 0.5533, 0.6376], ["O", 0.198, 0.2535, 0.8639], ["O", 0.8441, 0.6138, 0.833], ["Si", 0.5981, 0.1238, 0.7083], ["Si", 0.3346, 0.8326, 0.6435], ["Si", 0.9921, 0.6893, 0.9356], ["Si", 0.1254, 0.4096, 0.7483], ["Si", 0.1668, 0.5422, 0.9272], ["O", 0.8778, 0.5134, 0.733], ["Si", 0.5928, 0.7146, 0.6516], ["O", 0.8467, 0.2852, 0.8149], ["O", 0.8371, 0.6449, 0.6353], ["O", 0.259, 0.0848, 0.8988], ["Si", 0.4055, 0.7008, 0.7562], ["O", 0.7269, 0.2997, 0.9605], ["O", 0.5461, 0.2135, 0.6861], ["Pr", 0.6893, 0.5114, 0.8748], ["O", 0.3044, 0.8216, 0.9685], ["O", 0.19, 0.8219, 0.633], ["O", 0.0258, 0.3523, 0.7752], ["O", 0.7654, 0.1232, 0.8597], ["Si", 0.7706, 0.1235, 0.8254], ["O", 0.576, 0.6731, 0.8955], ["O", 0.6338, 0.6501, 0.8391], ["O", 0.6045, 0.994, 0.6948], ["Si", 0.3883, 0.1385, 0.7032], ["O", 0.3504, 0.3661, 0.8171], ["O", 0.0529, 0.5954, 0.9235], ["Si", 0.4357, 0.1058, 0.835]]}, "structure_after_r2scan": {"lattice_angstrom": [[9.567, 5.524, 0.0], [-9.567, 5.524, 0.0], [0.0, 0.0, 47.205]], "sites_fractional": [["Ga", 0.003, 0.5022, 0.594], ["Ga", 0.1682, 0.8342, 0.5953], ["Ga", 0.9995, 0.0115, 0.593], ["Ga", 0.1704, 0.3392, 0.5935], ["Ga", 0.3327, 0.6699, 0.5938], ["Ga", 0.3195, 0.1562, 0.5956], ["Ga", 0.5018, 0.5061, 0.5971], ["Ga", 0.6619, 0.8312, 0.5913], ["Ga", 0.4979, 0.9965, 0.5949], ["Ga", 0.6756, 0.3306, 0.5959], ["Ga", 0.8358, 0.6669, 0.5956], ["Ga", 0.8436, 0.1559, 0.592], ["N", 0.1645, 0.6666, 0.5799], ["N", 0.3332, 0.0015, 0.5804], ["N", 0.1676, 0.1725, 0.5791], ["N", 0.3389, 0.5046, 0.5814], ["N", 0.4978, 0.8339, 0.5789], ["N", 0.4999, 0.3308, 0.5869], ["N", 0.6683, 0.6632, 0.5813], ["N", 0.8273, 0.9892, 0.577], ["N", 0.6726, 0.1631, 0.5829], ["N", 0.8332, 0.5006, 0.5812], ["N", 0.0005, 0.8387, 0.5833], ["N", 0.9995, 0.3331, 0.5803], ["Ga", 0.1666, 0.6669, 0.5392], ["Ga", 0.3331, 0.9999, 0.5396], ["Ga", 0.167, 0.1676, 0.5387], ["Ga", 0.3345, 0.5011, 0.5397], ["Ga", 0.4993, 0.8337, 0.5387], ["Ga", 0.4995, 0.3329, 0.5409], ["Ga", 0.6671, 0.6659, 0.5397], ["Ga", 0.8325, 0.9985, 0.5373], ["Ga", 0.6669, 0.1653, 0.5401], ["Ga", 0.8337, 0.5005, 0.5397], ["Ga", 0.0003, 0.8341, 0.5403], ["Ga", 0.0003, 0.3338, 0.5391], ["N", 0.0, 0.5, 0.5258], ["N", 0.1667, 0.8333, 0.5258], ["N", 0.0, 0.0, 0.5258], ["N", 0.1667, 0.3333, 0.5258], ["N", 0.3333, 0.6667, 0.5258], ["N", 0.3333, 0.1667, 0.5258], ["N", 0.5, 0.5, 0.5258], ["N", 0.6667, 0.8333, 0.5258], ["N", 0.5, 0.0, 0.5258], ["N", 0.6667, 0.3333, 0.5258], ["N", 0.8333, 0.6667, 0.5258], ["N", 0.8333, 0.1667, 0.5258], ["Ga", 0.0, 0.5, 0.4843], ["Ga", 0.1667, 0.8333, 0.4843], ["Ga", 0.0, 0.0, 0.4843], ["Ga", 0.1667, 0.3333, 0.4843], ["Ga", 0.3333, 0.6667, 0.4843], ["Ga", 0.3333, 0.1667, 0.4843], ["Ga", 0.5, 0.5, 0.4843], ["Ga", 0.6667, 0.8333, 0.4843], ["Ga", 0.5, 0.0, 0.4843], ["Ga", 0.6667, 0.3333, 0.4843], ["Ga", 0.8333, 0.6667, 0.4843], ["Ga", 0.8333, 0.1667, 0.4843], ["N", 0.1667, 0.6667, 0.4708], ["N", 0.3333, 1.0, 0.4708], ["N", 0.1667, 0.1667, 0.4708], ["N", 0.3333, 0.5, 0.4708], ["N", 0.5, 0.8333, 0.4708], ["N", 0.5, 0.3333, 0.4708], ["N", 0.6667, 0.6667, 0.4708], ["N", 0.8333, 1.0, 0.4708], ["N", 0.6667, 0.1667, 0.4708], ["N", 0.8333, 0.5, 0.4708], ["N", 0.0, 0.8333, 0.4708], ["N", 1.0, 0.3333, 0.4708], ["Ga", 0.1667, 0.6667, 0.4293], ["Ga", 0.3333, 1.0, 0.4293], ["Ga", 0.1667, 0.1667, 0.4293], ["Ga", 0.3333, 0.5, 0.4293], ["Ga", 0.5, 0.8333, 0.4293], ["Ga", 0.5, 0.3333, 0.4293], ["Ga", 0.6667, 0.6667, 0.4293], ["Ga", 0.8333, 1.0, 0.4293], ["Ga", 0.6667, 0.1667, 0.4293], ["Ga", 0.8333, 0.5, 0.4293], ["Ga", 0.0, 0.8333, 0.4293], ["Ga", 1.0, 0.3333, 0.4293], ["N", 0.0, 0.5, 0.4158], ["N", 0.1667, 0.8333, 0.4158], ["N", 0.0, 0.0, 0.4158], ["N", 0.1667, 0.3333, 0.4158], ["N", 0.3333, 0.6667, 0.4158], ["N", 0.3333, 0.1667, 0.4158], ["N", 0.5, 0.5, 0.4158], ["N", 0.6667, 0.8333, 0.4158], ["N", 0.5, 0.0, 0.4158], ["N", 0.6667, 0.3333, 0.4158], ["N", 0.8333, 0.6667, 0.4158], ["N", 0.8333, 0.1667, 0.4158], ["Ga", 0.0, 0.5, 0.3743], ["Ga", 0.1667, 0.8333, 0.3743], ["Ga", 0.0, 0.0, 0.3743], ["Ga", 0.1667, 0.3333, 0.3743], ["Ga", 0.3333, 0.6667, 0.3743], ["Ga", 0.3333, 0.1667, 0.3743], ["Ga", 0.5, 0.5, 0.3743], ["Ga", 0.6667, 0.8333, 0.3743], ["Ga", 0.5, 0.0, 0.3743], ["Ga", 0.6667, 0.3333, 0.3743], ["Ga", 0.8333, 0.6667, 0.3743], ["Ga", 0.8333, 0.1667, 0.3743], ["N", 0.1667, 0.6667, 0.3607], ["N", 0.3333, 1.0, 0.3607], ["N", 0.1667, 0.1667, 0.3607], ["N", 0.3333, 0.5, 0.3607], ["N", 0.5, 0.8333, 0.3607], ["N", 0.5, 0.3333, 0.3607], ["N", 0.6667, 0.6667, 0.3607], ["N", 0.8333, 1.0, 0.3607], ["N", 0.6667, 0.1667, 0.3607], ["N", 0.8333, 0.5, 0.3607], ["N", 0.0, 0.8333, 0.3607], ["N", 1.0, 0.3333, 0.3607], ["H", 0.3333, 1.0, 0.3391], ["H", 0.1667, 0.1667, 0.3391], ["H", 0.3333, 0.5, 0.3391], ["H", 0.5, 0.8333, 0.3391], ["H", 0.6667, 0.6667, 0.3391], ["H", 0.6667, 0.1667, 0.3391], ["H", 0.8333, 0.5, 0.3391], ["H", 0.0, 0.8333, 0.3391], ["H", 1.0, 0.3333, 0.3391], ["Ga", 0.005, 0.5032, 0.0035], ["Ga", 0.1626, 0.8243, 0.9969], ["Ga", 0.9973, 0.0007, 0.9996], ["Ga", 0.1713, 0.3352, 0.9993], ["Ga", 0.3152, 0.6583, 0.9943], ["Ga", 0.338, 0.1722, 0.9986], ["Ga", 0.4989, 0.5, 0.0015], ["Ga", 0.6683, 0.8326, 0.0053], ["Ga", 0.4944, 0.9992, 0.0002], ["Ga", 0.6746, 0.3432, 0.9969], ["Ga", 0.8424, 0.6625, 0.9998], ["Ga", 0.8313, 0.1662, 0.0006], ["N", 0.1667, 0.6678, 0.0146], ["N", 0.3292, 0.0009, 0.0122], ["N", 0.1682, 0.165, 0.0133], ["N", 0.3294, 0.5043, 0.014], ["N", 0.4954, 0.8284, 0.0105], ["N", 0.5054, 0.3342, 0.0137], ["N", 0.6694, 0.6687, 0.0143], ["N", 0.832, 0.0035, 0.0147], ["N", 0.6644, 0.1654, 0.0129], ["N", 0.8389, 0.4965, 0.0152], ["N", 0.0019, 0.8382, 0.0136], ["N", 0.9989, 0.3319, 0.0126], ["Ga", 0.1678, 0.668, 0.0552], ["Ga", 0.3315, 0.0004, 0.0539], ["Ga", 0.1676, 0.1662, 0.0544], ["Ga", 0.3321, 0.5011, 0.0545], ["Ga", 0.4971, 0.8316, 0.0541], ["Ga", 0.5009, 0.3327, 0.0545], ["Ga", 0.6671, 0.6656, 0.0555], ["Ga", 0.8346, 0.0015, 0.0559], ["Ga", 0.6662, 0.1673, 0.0543], ["Ga", 0.833, 0.4988, 0.0556], ["Ga", 0.001, 0.8343, 0.0544], ["Ga", 0.0003, 0.3331, 0.0548], ["N", 0.0, 0.5, 0.0686], ["N", 0.1667, 0.8333, 0.0686], ["N", 0.0, 0.0, 0.0686], ["N", 0.1667, 0.3333, 0.0686], ["N", 0.3333, 0.6667, 0.0686], ["N", 0.3333, 0.1667, 0.0686], ["N", 0.5, 0.5, 0.0686], ["N", 0.6667, 0.8333, 0.0686], ["N", 0.5, 0.0, 0.0686], ["N", 0.6667, 0.3333, 0.0686], ["N", 0.8333, 0.6667, 0.0686], ["N", 0.8333, 0.1667, 0.0686], ["Ga", 0.0, 0.5, 0.11], ["Ga", 0.1667, 0.8333, 0.11], ["Ga", 0.0, 0.0, 0.11], ["Ga", 0.1667, 0.3333, 0.11], ["Ga", 0.3333, 0.6667, 0.11], ["Ga", 0.3333, 0.1667, 0.11], ["Ga", 0.5, 0.5, 0.11], ["Ga", 0.6667, 0.8333, 0.11], ["Ga", 0.5, 0.0, 0.11], ["Ga", 0.6667, 0.3333, 0.11], ["Ga", 0.8333, 0.6667, 0.11], ["Ga", 0.8333, 0.1667, 0.11], ["N", 0.1667, 0.6667, 0.1236], ["N", 0.3333, 1.0, 0.1236], ["N", 0.1667, 0.1667, 0.1236], ["N", 0.3333, 0.5, 0.1236], ["N", 0.5, 0.8333, 0.1236], ["N", 0.5, 0.3333, 0.1236], ["N", 0.6667, 0.6667, 0.1236], ["N", 0.8333, 1.0, 0.1236], ["N", 0.6667, 0.1667, 0.1236], ["N", 0.8333, 0.5, 0.1236], ["N", 0.0, 0.8333, 0.1236], ["N", 1.0, 0.3333, 0.1236], ["Ga", 0.1667, 0.6667, 0.1651], ["Ga", 0.3333, 1.0, 0.1651], ["Ga", 0.1667, 0.1667, 0.1651], ["Ga", 0.3333, 0.5, 0.1651], ["Ga", 0.5, 0.8333, 0.1651], ["Ga", 0.5, 0.3333, 0.1651], ["Ga", 0.6667, 0.6667, 0.1651], ["Ga", 0.8333, 1.0, 0.1651], ["Ga", 0.6667, 0.1667, 0.1651], ["Ga", 0.8333, 0.5, 0.1651], ["Ga", 0.0, 0.8333, 0.1651], ["Ga", 1.0, 0.3333, 0.1651], ["N", 0.0, 0.5, 0.1786], ["N", 0.1667, 0.8333, 0.1786], ["N", 0.0, 0.0, 0.1786], ["N", 0.1667, 0.3333, 0.1786], ["N", 0.3333, 0.6667, 0.1786], ["N", 0.3333, 0.1667, 0.1786], ["N", 0.5, 0.5, 0.1786], ["N", 0.6667, 0.8333, 0.1786], ["N", 0.5, 0.0, 0.1786], ["N", 0.6667, 0.3333, 0.1786], ["N", 0.8333, 0.6667, 0.1786], ["N", 0.8333, 0.1667, 0.1786], ["Ga", 0.0, 0.5, 0.2201], ["Ga", 0.1667, 0.8333, 0.2201], ["Ga", 0.0, 0.0, 0.2201], ["Ga", 0.1667, 0.3333, 0.2201], ["Ga", 0.3333, 0.6667, 0.2201], ["Ga", 0.3333, 0.1667, 0.2201], ["Ga", 0.5, 0.5, 0.2201], ["Ga", 0.6667, 0.8333, 0.2201], ["Ga", 0.5, 0.0, 0.2201], ["Ga", 0.6667, 0.3333, 0.2201], ["Ga", 0.8333, 0.6667, 0.2201], ["Ga", 0.8333, 0.1667, 0.2201], ["N", 0.1667, 0.6667, 0.2336], ["N", 0.3333, 1.0, 0.2336], ["N", 0.1667, 0.1667, 0.2336], ["N", 0.3333, 0.5, 0.2336], ["N", 0.5, 0.8333, 0.2336], ["N", 0.5, 0.3333, 0.2336], ["N", 0.6667, 0.6667, 0.2336], ["N", 0.8333, 1.0, 0.2336], ["N", 0.6667, 0.1667, 0.2336], ["N", 0.8333, 0.5, 0.2336], ["N", 0.0, 0.8333, 0.2336], ["N", 1.0, 0.3333, 0.2336], ["H", 0.3333, 1.0, 0.2552], ["H", 0.1667, 0.1667, 0.2552], ["H", 0.3333, 0.5, 0.2552], ["H", 0.5, 0.8333, 0.2552], ["H", 0.6667, 0.6667, 0.2552], ["H", 0.6667, 0.1667, 0.2552], ["H", 0.8333, 0.5, 0.2552], ["H", 0.0, 0.8333, 0.2552], ["H", 1.0, 0.3333, 0.2552], ["Si", 0.4025, 0.3433, 0.9439], ["Si", 0.1662, 0.2683, 0.8308], ["O", 0.5291, 0.4373, 0.7781], ["O", 0.7386, 0.2335, 0.7231], ["O", 0.1583, 0.8452, 0.8726], ["O", 0.4102, 0.8113, 0.7816], ["O", 0.2855, 0.1156, 0.8467], ["O", 0.5945, 0.0327, 0.8117], ["O", 0.7485, 0.9198, 0.9192], ["O", 0.3476, 0.9503, 0.8205], ["Si", 0.6872, 0.1625, 0.9448], ["Si", 0.8724, 0.0225, 0.9401], ["O", 0.6652, 0.1418, 0.9112], ["Si", 0.1176, 0.2725, 0.9319], ["O", 0.022, 0.3986, 0.7211], ["O", 0.2438, 0.5694, 0.7538], ["Si", 0.6058, 0.7715, 0.9233], ["O", 0.6437, 0.6939, 0.9486], ["O", 0.7229, 0.3368, 0.636], ["O", 0.0002, 0.1217, 0.9196], ["O", 0.0904, 0.1516, 0.6704], ["Pr", 0.0809, 0.7705, 0.8279], ["O", 0.0815, 0.8572, 0.9248], ["O", 0.1071, 0.8765, 0.7839], ["O", 0.955, 0.7879, 0.7372], ["O", 0.2613, 0.0503, 0.6828], ["O", 0.1779, 0.3092, 0.7433], ["Si", 0.4642, 0.8311, 0.6949], ["O", 0.7402, 0.3552, 0.8772], ["O", 0.9939, 0.6943, 0.9701], ["O", 0.0686, 0.3796, 0.9217], ["Si", 0.8448, 0.6398, 0.7261], ["O", 0.9968, 0.4951, 0.6326], ["O", 0.1366, 0.0444, 0.7371], ["O", 0.7381, 0.682, 0.7878], ["O", 0.3351, 0.8282, 0.6783], ["O", 0.3452, 0.927, 0.9151], ["Si", 0.408, 0.892, 0.942], ["O", 0.722, 0.7304, 0.6708], ["O", 0.2781, 0.3216, 0.9218], ["O", 0.5136, 0.1188, 0.863], ["Si", 0.1497, 0.0484, 0.6605], ["O", 0.8027, 0.1151, 0.957], ["O", 0.0488, 0.5622, 0.8124], ["O", 0.886, 0.8607, 0.8251], ["O", 0.9457, 0.1013, 0.6221], ["Si", 0.2086, 0.9293, 0.9013], ["O", 0.8268, 0.0522, 0.8116], ["O", 0.2197, 0.0941, 0.6298], ["Si", 0.9946, 0.4023, 0.8083], ["O", 0.5014, 0.726, 0.6782], ["O", 0.0936, 0.3622, 0.8278], ["O", 0.3433, 0.6985, 0.6316], ["Si", 0.8735, 0.7472, 0.6636], ["O", 0.2059, 0.5577, 0.9619], ["O", 0.1055, 0.2497, 0.9655], ["O", 0.4431, 0.0654, 0.7258], ["O", 0.6532, 0.8357, 0.6295], ["Si", 0.4157, 0.3105, 0.7972], ["Si", 0.8736, 0.3868, 0.7163], ["Pr", 0.3881, 0.5851, 0.8646], ["O", 0.6844, 0.5932, 0.7347], ["O", 0.0852, 0.1209, 0.8148], ["Pr", 0.6458, 0.4549, 0.6673], ["O", 0.9325, 0.9672, 0.7722], ["O", 0.491, 0.237, 0.8135], ["O", 0.3735, 0.2017, 0.9597], ["Si", 0.9322, 0.9985, 0.8057], ["O", 0.8235, 0.6291, 0.9245], ["O", 0.8474, 0.4123, 0.6827], ["Si", 0.2404, 0.2068, 0.7445], ["O", 0.0078, 0.8953, 0.661], ["O", 0.8636, 0.648, 0.6909], ["O", 0.9098, 0.9455, 0.9643], ["O", 0.559, 0.4304, 0.9271], ["O", 0.5347, 0.0376, 0.9583], ["O", 0.4633, 0.9769, 0.6327], ["Si", 0.4486, 0.8821, 0.8133], ["Si", 0.6137, 0.5933, 0.766], ["O", 0.4299, 0.7862, 0.7271], ["O", 0.4421, 0.3579, 0.8738], ["Si", 0.6793, 0.5689, 0.9439], ["Si", 0.6701, 0.1917, 0.8781], ["Si", 0.8772, 0.3744, 0.6507], ["O", 0.5115, 0.6553, 0.761], ["O", 0.167, 0.3484, 0.632], ["Si", 0.2979, 0.2118, 0.8746], ["O", 0.3072, 0.2034, 0.7741], ["O", 0.425, 0.768, 0.8361], ["Si", 0.0353, 0.2189, 0.6466], ["O", 0.2793, 0.6096, 0.9036], ["O", 0.4906, 0.8078, 0.9359], ["Si", 0.0384, 0.9169, 0.7595], ["O", 0.4179, 0.4586, 0.9663], ["O", 0.3612, 0.2604, 0.7191], ["O", 0.9123, 0.251, 0.6571], ["O", 0.7042, 0.5255, 0.9743], ["Si", 0.7564, 0.6949, 0.8226], ["O", 0.5286, 0.5521, 0.6381], ["O", 0.1818, 0.2579, 0.8649], ["O", 0.8342, 0.6197, 0.8368], ["Si", 0.5924, 0.1248, 0.7087], ["Si", 0.3298, 0.83, 0.6437], ["Si", 0.9909, 0.6973, 0.9356], ["Si", 0.117, 0.4125, 0.7493], ["Si", 0.1631, 0.5476, 0.9278], ["O", 0.8636, 0.5072, 0.7336], ["Si", 0.5882, 0.7137, 0.652], ["O", 0.8299, 0.2902, 0.8146], ["O", 0.8358, 0.646, 0.6359], ["O", 0.2563, 0.096, 0.8995], ["Si", 0.3978, 0.7056, 0.757], ["O", 0.7269, 0.3034, 0.9609], ["O", 0.5411, 0.2211, 0.6877], ["Pr", 0.6775, 0.5169, 0.8767], ["O", 0.3026, 0.8279, 0.9685], ["O", 0.1851, 0.819, 0.6332], ["O", 0.0132, 0.3615, 0.7756], ["O", 0.7475, 0.1259, 0.8591], ["Si", 0.7498, 0.1283, 0.8248], ["O", 0.5721, 0.6759, 0.8959], ["O", 0.6114, 0.636, 0.839], ["O", 0.5963, 0.9948, 0.6946], ["Si", 0.3828, 0.1408, 0.7048], ["O", 0.3247, 0.3593, 0.8168], ["O", 0.0521, 0.604, 0.9234], ["Si", 0.4176, 0.1046, 0.8359]]}, "definitions": "The barrier for holes is the channel's valence edge less the insulator's, and that for electrons is the insulator's conduction edge less the channel's. By our own rule, the glass's valence edge passes over one filled level for every 20 anions, which in oxides usually puts it 0.2 to 0.7 eV under the highest, and with nitrogen can put it further. Its conduction edge passes over up to as many empty levels that are spread over fewer than ten atoms.", "run_times": ["r²SCAN and HSE06 on the channel's crystal in our DFT code (4 atoms): 11 s on 16 vCPUs (Intel Xeon).", "melt, quench and vibrations of the glass with PET-MAD, 6 runs (115 atoms): 2,128 to 2,393 s each on 4 vCPUs (AMD EPYC).", "r²SCAN relaxation of the glass in our DFT code, 6 runs (115 atoms): 228 to 1,319 s each on 16 vCPUs (Intel Xeon).", "levels of the glass in our DFT code, once with HSE06 and twice with dielectric-dependent PBE0, 6 runs (115 atoms): 410 to 557 s each on 16 vCPUs (Intel Xeon).", "melt and quench of the insulator on the channel with PET-MAD, 10 runs (295 atoms): 1,626 to 1,943 s each on 16 vCPUs (AMD EPYC, Intel Xeon).", "r²SCAN relaxation of the stack in our DFT code, 10 runs (385 atoms): 667 to 1,728 s each on 16 vCPUs (Intel Xeon)."]}